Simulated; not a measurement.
{"step": "AlCl2* + CuCl* → AlCl3* + Cu*", "face": "θ-CuAl₂(001)", "about": "Part of a network of reactions for the thermal atomic layer deposition of CuAl2 on itself. The slab was cut from the crystal at rev-vdW-DF2's lattice (a = 6.044, c = 4.870 Å), and is 7.1 Å thick, with its lowest 55% of atoms held and Al outermost. In rev-vdW-DF2 it had the lowest surface energy of 29 endings of 9 low-index faces that aren't polar, each in its smallest cell, at chemical potentials midway between those of the film's equilibria with its two neighbouring solids. In rev-vdW-DF2's tests of this slab with Cl, CO and an adatom, a finer k-mesh than the energies' moved an energy of adsorption by up to 0.07 eV (5.8%), a wider cell (where the site was the same) by 0.02 eV (1.8%), and more held layers by 0.10 eV (8.0%), where the percentages are of those energies' mean size. The film is taken to be this form of the crystal, though it may grow in another, or be amorphous.", "method": "Plane-wave PAW DFT in our DFT code. rev-vdW-DF2 made the structures and vibrations, from starts that learned potentials proposed, and r²SCAN+rVV10, optB88-vdW and RPBE are single points on those structures. optB88-vdW is close kin to rev-vdW-DF2, so their agreement shows little, and RPBE has no dispersion, so it binds large fragments too weakly. A star marks what is adsorbed. Each fragment is alone in its cell on a clean face, where a film that grows is crowded and rough. Energies are electronic, with no zero-point energy unless they say so. The slab is Al64Cu24, with its lowest 48 atoms held, in a cell of 1.46 nm² by 25 Å, with a dipole correction. Its k-mesh is 3×3 for structures and 3×3 for energies, which are extrapolated from a Gaussian smearing of 0.2 eV. Each energy had a search for lower electronic states. rev-vdW-DF2's also tested for a magnet, and the other methods have spin only where it found one. Wavenumbers are with the slab held still, so by the reduced mass the stretch of a bond to one of its atoms is too low, by up to about half where that atom is much the lighter. Reactants and products are each at their lowest found, and apart, from runs that aren't among those timed here. For a metal complex that any cycle doses, a whole silane, H2, O2, O3 and N2O, that is only among the forms in which it lands from the gas. Atoms count as bonded within 1.22 times the sum of their covalent radii plus 0.1 Å, and hollows of different stacking aren't told apart.", "search": "The learned potential PET-MAD began 18 scans and 40 guesses with the bonds half made, and refined the lowest, which it also tried at 24 other places. Another learned potential climbed from 32 copies of the lowest tops. DFT tried 4 of the lowest paths, and a lower one may exist. Moves between sites and conformers are taken to be faster than the step. One calculator jumped between all these structures, which is the likely cause of any warning on its trajectory's energy.", "known_errors": ["Against 15 barriers of small molecules on Ru, Rh, Ir and NiAl, derived from measurements (three are those of functionals that match molecular beams, one of them RPBE), the mean absolute error was 0.41 eV (46% of the mean size) in rev-vdW-DF2, 0.50 (55%) in r²SCAN+rVV10, 0.35 (39%) in optB88-vdW and 0.16 (18%) in RPBE. On average rev-vdW-DF2 put the 7 from the gas 0.56 eV (77%) too low, the 5 splittings on the surface 0.29 eV (31%) too low and the 3 recombinations 0.28 eV (22%) too high. In rev-vdW-DF2, 29 differences between them of over 0.2 eV (0.87 on average) were 58% off, and 86% had the right sign. So rev-vdW-DF2 missed our pass mark (0.2 eV and 25%, with differences under 50% off and 85% right in sign). RPBE met it. Trends between faces are barely tested. No measured case had a halogen, a precursor or a large ligand, or was on Mo or a silicide.", "In all 26 whole reactions that were checked against tabulated enthalpies (of metal halides, carbonyls and RuO₄), all four methods put the way from the gaseous precursor to the film too far uphill, by a mean 1.6 to 1.9 eV a molecule (47% to 57% of the mean size). Their spread doesn't show this error, and how it's shared among the steps is unknown.", "A random 162 steps were searched again on PET-MAD alone, about three times as hard and from another seed. In rev-vdW-DF2 its top was over 0.1 eV lower (about 14% of a typical barrier) in 24, and that much higher in 11. Only 10 of the lower ones were converged saddles that lead to the products, and those were at most 0.5 eV lower.", "As a test of the program alone, VASP made r²SCAN+rVV10 single points on the same structures for 1099 steps of smaller fragments without spin. Its barriers differed from our DFT code's by a mean 0.004 eV (0.6% of their mean size), and by at most 0.03."], "outcome": "The top is a saddle that was converged on DFT's forces, with a negative curvature along its mode. DFT relaxations from its two sides gave the structures before and after it. Those could stop at 0.05 eV/Å, so either may be a shelf and no true minimum.", "top_above_the_reactants_eV": {"rev-vdW-DF2": 0.37, "r²SCAN+rVV10": 0.36, "optB88-vdW": 0.45, "RPBE": 0.46, "range": "0.10 eV, 24% of their mean size (0.09 eV without RPBE)"}, "reaction_energy_eV": {"rev-vdW-DF2": -0.06, "r²SCAN+rVV10": -0.13, "optB88-vdW": -0.07, "RPBE": 0.05, "range": "0.18 eV, of values near zero (0.07 eV without RPBE)", "signs": "differ, but only by RPBE's"}, "rates": {"about": "By transition-state theory, at kT/h over the highest in free energy of the top and the two sides, with no tunnelling, diffusion or count of equivalent paths. Where two fragments meet, a constant is per site, and is to be multiplied by both coverages. The adsorbate's atoms vibrate harmonically on a rigid slab, with imaginary modes and those under 50 cm⁻¹ raised to that, which understates the entropy of what is loosely bound.", "°C": [200, 300, 400], "forward": {"rev-vdW-DF2_zero_point_change_to_the_top_eV": -0.01, "rev-vdW-DF2_prefactor_over_the_top_at_300_°C_per_s": "4.1e+12", "log10_rate_constant_per_s": {"rev-vdW-DF2": [8.8, 9.5, 10.0], "r²SCAN+rVV10": [8.9, 9.5, 10.0], "optB88-vdW": [7.9, 8.8, 9.3], "RPBE": [7.8, 8.7, 9.3], "range": [1.1, 0.8, 0.7], "range_without_RPBE": [1.0, 0.7, 0.7]}}, "backward": {"rev-vdW-DF2_zero_point_change_to_the_top_eV": -0.02, "rev-vdW-DF2_prefactor_over_the_top_at_300_°C_per_s": "7.5e+12", "log10_rate_constant_per_s": {"rev-vdW-DF2": [8.6, 9.3, 9.9], "r²SCAN+rVV10": [7.8, 8.7, 9.4], "optB88-vdW": [7.5, 8.5, 9.2], "RPBE": [8.7, 9.5, 10.0], "range": [1.2, 1.0, 0.8], "range_without_RPBE": [1.1, 0.8, 0.7]}}}, "in_rev-vdW-DF2": {"apart": {"AlCl2*": "Al to 2 Al; Cl to 1 Al", "CuCl*": "Cu to 4 Al and 1 Cu; Cl to 1 Al", "AlCl3*": "Al to 1 Al; Cl to 1 Al (×2)", "Cu*": "Cu to 4 Al and 2 Cu"}, "along_the_path": {"before": {"eV_against_the_top_on_the_structures_mesh": -0.18, "parting_Cu4–Cl5_Å": 2.35, "forming_Al1–Cl5_Å": 2.88, "bonded": "Al to 2 Al; Cl to 1 Al (×2); Cu to 4 Al and 1 Cu"}, "top": {"eV_against_the_top_on_the_structures_mesh": 0.0, "parting_Cu4–Cl5_Å": 2.57, "forming_Al1–Cl5_Å": 2.5, "bonded": "Al to 2 Al; Cl to 1 Al (×2); Cu to 4 Al and 1 Cu"}, "after": {"eV_against_the_top_on_the_structures_mesh": -0.61, "parting_Cu4–Cl5_Å": 4.09, "forming_Al1–Cl5_Å": 2.34, "bonded": "Al to 1 Al; Cl to 1 Al (×2); Cu to 4 Al and 1 Cu"}}, "at_the_top": {"bonds_to_the_slab_Å": {"Al1–Al(s)": [2.57, 3.16], "Cl2–Al(s)": [2.33], "Cu4–Cu(s)": [2.42], "Cu4–Al(s)": [2.46, 2.51, 2.61, 2.72], "Cl5–Al(s)": [2.4]}, "own_bonds_Å": {"Al1–Cl2": 2.43, "Al1–Cl3": 2.13, "Al1–Cu4": 2.72, "Al1–Cl5": 2.5, "Cu4–Cl5": 2.57}, "bader_charge_e": -1.88, "bader_charges_e": {"Al1": 1.25, "Cl2": -0.87, "Cl3": -0.79, "Cu4": -0.65, "Cl5": -0.81}, "work_function_eV": {"clean": 4.06, "with_it": 4.82}, "d_band_centre_of_the_bonded_atoms_when_clean_eV": -3.8, "largest_move_of_a_slab_atom_Å": 0.28, "wavenumbers_cm-1": "31i 44 53 67 74 102 108 114 155 162 177 195 236 265 495", "structure_Å": "Al1 0.00 0.00 2.49; Cl2 -1.17 2.13 2.51; Cl3 -0.29 -0.31 4.58; Cu4 0.31 -2.46 1.35; Cl5 2.21 -1.17 2.53; Al(s) -0.61 -0.52 0.05; Al(s) 1.39 1.45 0.05; Al(s) -1.57 2.52 0.25; Cu(s) 0.51 -2.46 -1.06; Al(s) -1.58 -3.54 0.22; Al(s) 1.43 -4.50 0.17; Al(s) 2.57 -1.50 0.18"}}, "doubts": ["Some of these results are doubtful; see the notes after them."], "notes_on_the_results": {"doubts": ["Cu* moves distant atoms of the slab by up to 0.63 Å, so its energy may include a change of the face itself.", "The minimum just after the top lies 0.21 eV below the products apart, so the way back from there is that much higher."]}, "run_times": ["a search for a fragment's poses with the learned potential PET-MAD (91 atoms): 500 s on 16 vCPUs (AMD EPYC).", "a search for a step's saddles with the learned potential PET-MAD (93 atoms): 1,558 s on 16 vCPUs (AMD EPYC).", "rev-vdW-DF2 search for a saddle and its ends in our DFT code, with the learned potential PET-MAD choosing the steps, 2 runs (93 atoms): 842 to 2,397 s each on 16 vCPUs (AMD EPYC).", "rev-vdW-DF2 relaxation of a slab in our DFT code (88 atoms): 45 s on 16 vCPUs (AMD EPYC).", "rev-vdW-DF2 single point on a slab in our DFT code, with a search for lower electronic states, 3 runs (88 to 93 atoms): 29 to 320 s each on 16 vCPUs (AMD EPYC).", "r²SCAN+rVV10 single point on a slab in our DFT code, with a search for lower electronic states, 2 runs (88 to 93 atoms): 112 to 170 s each on 16 vCPUs (AMD EPYC).", "optB88-vdW single point on a slab in our DFT code, with a search for lower electronic states, 2 runs (88 to 93 atoms): 32 to 64 s each on 16 vCPUs (AMD EPYC).", "RPBE single point on a slab in our DFT code, with a search for lower electronic states, 2 runs (88 to 93 atoms): 34 to 52 s each on 16 vCPUs (AMD EPYC).", "searches for saddles and their ends with a learned potential, and not DFT (93 atoms): 20 s on one shared H100.", "rev-vdW-DF2 force constants of an adsorbate by finite differences in our DFT code (93 atoms): 832 s on 16 vCPUs (AMD EPYC)."]}